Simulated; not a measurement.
{"formula": "Ni6Pd2N", "space_group": "Fm-3m", "property": "Bader charges", "method": {"name": "r²SCAN, with Bader's analysis of the density", "program": "our DFT code", "known_error": "In our tests on over 100 crystals, our DFT code's and VASP's mean charges of an element differed by 0.01 e in the median, and by about 0.3 e at most, in perchlorates, where our DFT code's match a calculation with all the electrons."}, "notes": ["A Bader charge is not an oxidation state: in a salt it's usually smaller, and in an alloy it also counts how the atoms share the space.", "Our own script averages the atoms' charges, and gives any maximum of the density on a bond between two like atoms of a non-metal or metalloid to those atoms.", "Electrons between the atoms, as in an electride, count as an atom's unless the density has a maximum there.", "The remaining notes are on the crystal's structure and ground state.", "r²SCAN can give a metal moments that are too large, or that the real one lacks, and can choose the wrong order."], "values": {"mean_charges_e": {"Ni": 0.32, "Pd": -0.38, "N": -1.15}, "mean_basin_volumes_Å3": {"Ni": 10.2, "Pd": 15.4, "N": 7.7}}, "structure": {"cell": {"a": 7.365}, "sites": [["Ni", "24e", 0.2573, 0, 0], ["Pd", "8c", 0.25, 0.25, 0.25], ["N", "4a", 0, 0, 0]], "relaxed_in": "r²SCAN", "starting_structure": "a calculated one from the Alexandria database"}, "ground_state": {"method": "r²SCAN", "program": "our DFT code", "energy_above_hull_meV_per_atom": 61, "magnetic_order": "ferromagnetic"}, "run_times": {"this_property": ["Our DFT code, r²SCAN single point with Bader charges (9 atoms, 1,024 k-points, spin-polarised): 50 s on 4 vCPUs (AMD EPYC)."]}}